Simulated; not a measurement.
{"formula": "ZrNi12", "space_group": "I4/mmm", "property": "Bader charges", "method": {"name": "r²SCAN, with Bader's analysis of the density", "program": "our DFT code", "known_error": "In our tests on over 100 crystals, our DFT code's and VASP's mean charges of an element differed by 0.01 e in the median, and by about 0.3 e at most, in perchlorates, where our DFT code's match a calculation with all the electrons."}, "notes": ["Sites are numbered by element in the order of the structure's list, and are given only where an element's atoms differ by 0.05 e or more.", "A Bader charge is not an oxidation state: in a salt it's usually smaller, and in an alloy it also counts how the atoms share the space.", "Our own script averages the atoms' charges, and gives any maximum of the density on a bond between two like atoms of a non-metal or metalloid to those atoms.", "Electrons between the atoms, as in an electride, count as an atom's unless the density has a maximum there.", "The remaining notes are on the crystal's structure and ground state.", "r²SCAN can give a metal moments that are too large, or that the real one lacks, and can choose the wrong order."], "values": {"mean_charges_e": {"Zr": 1.83, "Ni": -0.15}, "charges_of_unlike_sites_e": {"Ni1": -0.18, "Ni2": -0.06, "Ni3": -0.21}, "mean_basin_volumes_Å3": {"Zr": 13.1, "Ni": 11.3}}, "structure": {"cell": {"a": 8.02, "c": 4.63}, "sites": [["Zr", "2a", 0, 0, 0], ["Ni", "8f", 0.25, 0.25, 0.25], ["Ni", "8i", 0.3523, 0, 0], ["Ni", "8j", 0.283, 0.5, 0]], "relaxed_in": "r²SCAN", "starting_structure": "a calculated one from the Alexandria database"}, "ground_state": {"method": "r²SCAN", "program": "our DFT code", "energy_above_hull_meV_per_atom": 62, "magnetic_order": "ferromagnetic"}, "run_times": {"this_property": ["Our DFT code, r²SCAN single point with Bader charges (13 atoms, 648 k-points, spin-polarised): 61 s on 16 vCPUs (AMD EPYC)."]}}